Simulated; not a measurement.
{"formula": "FrAm(SeO4)2", "space_group": "P-1", "property": "electric field gradients and quadrupole couplings", "method": {"name": "r²SCAN", "program": "dft", "known_error": "In our tests on 74 crystals, none a known magnet or with a U, 83 quadrupole couplings lay typically 10% from the measured ones, but small ones can be far off, and in four salts with nearly degenerate d orbitals Fe's Mössbauer splittings were mostly 1.6 to 3 times too large."}, "notes": ["The gradients are for atoms at rest. Vzz is the tensor's principal value of largest size. A coupling is the size of eQVzz/h, for the isotope's tabulated quadrupole moment Q (Stone, IAEA, INDC(NDS)-0833, 2021). A site's number counts its element's sites in the structure's order.", "Spin–orbit coupling is left out, which can move the gradients at and beside Am. In our tests it moved some heavy elements' by next to nothing, and Bi's in Bi₂Se₃ by over half.", "We haven't compared a gradient at Fr with measurement, so the known error doesn't cover it.", "The gradients are those of the magnetic state, whose order, uneven filling of the orbitals or slight distortion can give a site a gradient or an asymmetry that the structure's symmetry forbids. Where it makes a site's atoms differ, the largest is given. An NQR line leaves out the hyperfine field of that order, which would split it.", "The remaining notes are on the crystal's structure and ground state.", "Nearly all the compounds of Am and Fr from which the hull is built are copies of like elements' compounds, so a missing competing phase is likelier than usual.", "A partly filled 5f shell has several states in r²SCAN, and a calculation can end in one that is up to 0.1 eV per atom above the lowest, with another gap and another ranking of the magnetic orders. An order of the 5f electrons can distort a crystal far more here than it really does: in our tests it strained a cubic one by 3.5%. In our tests against measurement, r²SCAN bound trivalent americium too weakly, by about 0.8 eV for each Am atom, and tetravalent by 0.4. So it can make americium divalent where it really isn't.", "The ground state's moments on americium are the spins alone, without the orbital moments that spin–orbit coupling brings. In trivalent americium, the usual kind, the orbital moment cancels the spin, so americium may really have no moment.", "r²SCAN puts the filled 5f levels of americium too high and the empty ones too low, so the real gap may be much wider than r²SCAN's, as it was by 1.5 to 2 eV in our tests of three dioxides.", "The ground state's two gaps alone don't show whether spin–orbit coupling has inverted the bands.", "With spin–orbit coupling a gap in r²SCAN is usually too narrow, unless the bands are inverted, so it needn't be nearer the real one than the gap without.", "r²SCAN can choose the wrong magnetic order, or give one to a crystal that really has none."], "caution": "Some of these results are doubtful; see the notes after them.", "values": {"sites": {"Fr": {"Vzz_1e21_V_per_m2": 14.5, "asymmetry": 0.15}, "Am": {"Vzz_1e21_V_per_m2": null}, "Se": {"Vzz_1e21_V_per_m2": -5.91, "asymmetry": 0.04}, "O1": {"Vzz_1e21_V_per_m2": 16.7, "asymmetry": 0.05, "Vzz_axis": "towards a neighbouring Se", "isotope": "17O", "quadrupole_coupling_size_MHz": 10.3, "highest_NQR_line_MHz": 3.1}, "O2": {"Vzz_1e21_V_per_m2": 16.7, "asymmetry": 0.04, "Vzz_axis": "towards a neighbouring Se", "isotope": "17O", "quadrupole_coupling_size_MHz": 10.4, "highest_NQR_line_MHz": 3.11}, "O3": {"Vzz_1e21_V_per_m2": 18.0, "asymmetry": 0.01, "Vzz_axis": "along c (towards a neighbouring Se)", "isotope": "17O", "quadrupole_coupling_size_MHz": 11.2, "highest_NQR_line_MHz": 3.35}, "O4": {"Vzz_1e21_V_per_m2": 16.7, "asymmetry": 0.03, "Vzz_axis": "towards a neighbouring Se", "isotope": "17O", "quadrupole_coupling_size_MHz": 10.4, "highest_NQR_line_MHz": 3.11}}}, "structure": {"cell": {"a": 5.425, "b": 5.494, "c": 9.282, "alpha": 90.13, "beta": 90.35, "gamma": 118.06}, "sites": [["Fr", "1a", 0, 0, 0], ["Am", "1b", 0, 0, 0.5], ["Se", "2i", 0.3449, 0.6618, 0.2814], ["O", "2i", 0.0991, 0.3659, 0.3445], ["O", "2i", 0.2986, 0.9158, 0.3494], ["O", "2i", 0.3343, 0.6625, 0.1072], ["O", "2i", 0.3477, 0.2959, 0.6612]], "relaxed_in": "r²SCAN", "starting_structure": "a guess, made by putting other elements into another crystal's structure, with its cell estimated from like compounds, by learned potentials and a fit to DFT's volumes"}, "ground_state": {"method": "r²SCAN", "program": "dft", "energy_above_hull_meV_per_atom": 0, "magnetic_order": "ferromagnetic", "kind_of_order_is_decided_in_this_method": false}, "notes_on_the_results": {"notes": ["In 10²¹ V/m², Vzz comes out as +17.1 (asymmetry 0.93) at Am. That isn't given as a value, since the f shell may be partly filled, and this calculation can't be relied on for which of its orbitals are filled.", "By Löwdin's projections, O2's p orbital along the axis of Vzz holds 1.38 electrons, and the two across it 1.80 each on average; O3's p orbital along the axis of Vzz holds 1.36 electrons, and the two across it 1.81 each on average; O4's p orbital along the axis of Vzz holds 1.37 electrons, and the two across it 1.80 each on average. These counts move charge from anions to cations, so they compare only between sites with like neighbours, and to about 0.03 electron. In our tests such counts followed large changes of a gradient, but not always those of about 10%.", "Where the asymmetry is near 1, Vzz's sign and axis say little.", "The remaining notes are on the crystal's structure and ground state.", "The crystal's relaxation began in space group P-3 with 12 atoms in the primitive cell, and didn't keep that symmetry.", "The magnetic order is undecided, since the lowest states are too close to rank with confidence."]}, "run_times": {"this_property": ["r²SCAN single point with electric field gradients (12 atoms, 168 k-points, spin-polarised): 95 s on 16 vCPUs (Intel Xeon).", "r²SCAN single point (12 atoms, 168 k-points, spin-polarised): 93 s on 16 vCPUs (Intel Xeon).", "Together these used 50 vCPU-minutes."]}}